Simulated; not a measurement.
{"formula": "Cu9Fe9S16", "space_group": "P-42m", "property": "orbital make-up of the electronic states", "method": {"name": "r²SCAN, with Löwdin's projections of the states", "program": "our DFT code", "known_error": "In our tests on 61 crystals, our DFT code and VASP agreed within 0.05 eV on a centre and 1 point on a share nine times in ten, but another choice of orbitals often changes a share by 10 to 60% of itself, and typically moves a centre by 0.1 eV, or by 0.3 for an early metal's d and 0.7 for a metal's p."}, "notes": ["Our DFT code projects the states on free atoms' orbitals, made orthogonal by Löwdin's method, and our own script averages over energy, so counts and shares are approximate.", "A shell's centre is the mean energy of the middle 80% of its filled states, over all its element's atoms, and its marks are the means around their 10% and 90% points. Its count includes its share of the bonds, so a formally empty shell has one too.", "Energies are from the Fermi level, and states are counted down to −12 eV, or −17 for S 3p. A shell may have gaps between its marks, so its centre is a mean and needn't be a level. Weight in a distant band can pull a mark far out, and the centre too.", "Densities of states are of both spins, and are converged to about 5%, except beside narrow peaks and in dips. Those at the Fermi level are averaged over about 0.1 eV, so beside a steep edge they take in its tail.", "The rest of the states lies in shells that aren't named, such as most elements' outer s, or in no orbital, as between the atoms. Most metals' empty p shells aren't projected on, so their neighbours' counts and shares take in part of that weight.", "The remaining notes are on the crystal's structure and ground state.", "In square sheets of Fe in tetrahedra, r²SCAN gives moments that are too large, and often a gap. Real crystals with such sheets are mostly metals, with smaller moments or, as in FeSe and LiFeAs, no magnetic order.", "r²SCAN can give a metal moments that are too large, or that the real one lacks, and can choose the wrong order."], "caution": "The crystal's structure or ground state is in some doubt; see the notes after the results.", "values": {"filled_shells": {"Cu 3d": {"electrons_per_atom": 9.7, "centre_eV": -2.57, "lower_mark_eV": -4.5, "upper_mark_eV": -1.3}, "Fe 3d": {"electrons_per_atom": 6.4, "centre_eV": -3.87, "lower_mark_eV": -5.9, "upper_mark_eV": -1.2}, "S 3p": {"electrons_per_atom": 4.9, "centre_eV": -4.53, "lower_mark_eV": -6.4, "upper_mark_eV": -1.4}}, "states_at_the_fermi_level_per_eV_per_atom": 0.27, "mean_states_per_eV_per_atom_in_ranges_from_the_fermi_level": {"−1.5 to 0 eV": 0.57, "−0.3 to 0 eV": 0.19, "0 to 0.3 eV": 0.17, "0 to 1.5 eV": 0.71}, "shares_at_the_fermi_level_percent": {"Fe 3d": 69, "S 3p": 17, "Cu 3d": 7, "the rest": 6}, "states_at_the_fermi_level_per_eV_per_atom_of_its_element": {"Cu 3d": 0.072, "Fe 3d": 0.72, "S 3p": 0.1}}, "structure": {"cell": {"a": 10.511, "c": 5.37}, "sites": [["Cu", "1a", 0, 0, 0], ["Cu", "4j", 0.2428, 0.5, 0.5], ["Cu", "4n", 0.2516, 0.2516, 0.0109], ["Fe", "1b", 0.5, 0.5, 0.5], ["Fe", "1c", 0, 0, 0.5], ["Fe", "1d", 0.5, 0.5, 0], ["Fe", "2e", 0.5, 0, 0], ["Fe", "4k", 0.2581, 0, 0.5], ["S", "4n", 0.1272, 0.1272, 0.7434], ["S", "4n", 0.3754, 0.3754, 0.7486], ["S", "8o", 0.1232, 0.3752, 0.2436]], "relaxed_in": "r²SCAN", "starting_structure": "a measured one from the Crystallography Open Database"}, "ground_state": {"method": "r²SCAN", "program": "our DFT code", "energy_above_hull_meV_per_atom": 32, "magnetic_order": "ferrimagnetic", "kind_of_order_is_decided_in_this_method": false}, "notes_on_the_results": {"notes": ["Within 1.5 eV of the Fermi level the density of states, per eV and atom and averaged over about 0.1 eV, is highest (1.21) at the lower end of that range. Within 1.5 eV of the Fermi level it is lowest (0.012) at −0.40 eV.", "The remaining notes are on the crystal's structure and ground state.", "The magnetic order is undecided, since the lowest states are too close to rank with confidence.", "In its magnetic order, a distortion strains the crystal by up to 0.6% and shifts atoms by up to 0.03 Å, which is averaged out in the structure that is given."]}, "run_times": {"this_property": ["Our DFT code, r²SCAN single point with density of states (34 atoms, 112 k-points, 588-point k-mesh for the density of states, spin-polarised): 22 min on 16 vCPUs (AMD EPYC)."]}}